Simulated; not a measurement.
{"formula": "Co2TiGa", "space_group": "Fm-3m", "property": "relaxed structure and ground state", "method": {"name": "HSEsol", "program": "dft", "in_general": "The crystal is relaxed with density functional theory in a plane-wave PAW code, using HSEsol, a hybrid of PBEsol with a quarter of exact exchange at short range, with spin. DFT starts from a learned potential's guess (PET-MAD or PET-OMat) where that lies near the starting structure, and from the starting structure too where the guess goes far. A few collinear magnetic orders are tried wherever a moment survives, and the relaxation keeps the starting symmetry unless such an order lowers it. All this is at 0 K, for perfectly ordered crystals, without zero-point energy, spin–orbit coupling, a Hubbard U or long-range dispersion forces. Here r²SCAN relaxes each crystal first and searches its magnetic orders. HSEsol then relaxes it again on a coarser k-mesh, and its energy is corrected to the usual mesh by the change that r²SCAN shows between the two. In HSE06, where we tested it, that leaves an error of about 2 meV per atom in an insulator, and up to 20 in a metal. Where both functionals give a crystal no moments and a gap of over 0.15 eV, and r²SCAN shows that the coarser mesh displaces its structure, that is corrected in the same way.", "caveats": ["In a magnetic alloy or element, HSEsol has several states of the d orbitals, and one of lower symmetry may lie below this one. In our tests in HSE06 one did in four of eight such metals, by 0.04 to 0.21 eV per atom.", "The hcp Co that was compared keeps the crystal's symmetry. In our tests in HSE06, a state of its d orbitals with lower symmetry lay up to 0.11 eV per atom below that, though still above fcc Co.", "HSEsol keeps HSE06's screening length, which HSE06's authors chose partly by its agreement with 13 solids' measured band gaps."]}, "notes": ["In a magnetic alloy or element, HSEsol has several states of the d orbitals, and one of lower symmetry may lie below this one. In our tests in HSE06 one did in four of eight such metals, by 0.04 to 0.21 eV per atom.", "HSEsol began from r²SCAN's result, and ran on a coarser k-mesh. Its energy is corrected to the usual mesh by the change that r²SCAN shows between the two, which in a metal leaves it uncertain by 5 to 20 meV per atom.", "The hcp Co that was compared keeps the crystal's symmetry. In our tests in HSE06, a state of its d orbitals with lower symmetry lay up to 0.11 eV per atom below that, though still above fcc Co."], "structure": {"cell": {"a": 5.809}, "sites": [["Co", "8c", 0.25, 0.25, 0.25], ["Ti", "4a", 0, 0, 0], ["Ga", "4b", 0.5, 0.5, 0.5]], "relaxed_in": "HSEsol", "starting_structure": "a measured one from the Crystallography Open Database", "before_relaxation": {"space_group": "Fm-3m", "cell": {"a": 5.848}, "sites": [["Co", "8c", 0.25, 0.25, 0.25], ["Ti", "4a", 0, 0, 0], ["Ga", "4b", 0.5, 0.5, 0.5]]}}, "values": {"volume_Å3_per_atom": 12.25, "density_g_per_cm3": 7.98, "formation_energy_eV_per_atom": -0.572, "band_gap_eV": 0.0, "magnetic_order": "antiferromagnetic", "net_spin_moment_μB_per_formula_unit": 0.0, "largest_atomic_spin_moment_μB": 1.53}, "measured": ["Measured at an unlisted temperature: a = 5.848 Å (Ooiwa, Journal of the Physical Society of Japan 54, 1581, 1985; COD 1525031). The relaxed volume is 2.0% smaller."], "notes_on_the_results": {"notes": ["Relaxed Co₂TiGa: space group Fm-3m, 4 atoms in the primitive cell, 12.25 Å³ per atom, 7.98 g/cm³", "Neighbours: Co has 4 Ga at 2.52 Å, 4 Ti at 2.52 Å and 6 Co at 2.90 Å. Ti has 8 Co at 2.52 Å and 6 Ga at 2.90 Å. Ga has 8 Co at 2.52 Å and 6 Ti at 2.90 Å.", "Formation energy: −0.572 eV per atom, from ferromagnetic fcc Co (space group Fm-3m; HSEsol puts this form 172 meV per atom lower than hcp Co), ω-Ti (space group P6/mmm, ferrimagnetic in the lowest state that our search found in HSEsol, unlike the real metal; HSEsol puts this form 27 meV per atom lower than hcp Ti) and α-Ga (space group Cmce).", "Magnetism: antiferromagnetic, with no net moment. Spins are opposed in 1/3 of the Co–Co pairs at 2.90 Å and in 2/3 at 4.11 Å. The spins form alternating (100) layers, 2.9 Å apart. The moments within atomic spheres, whose radii are about 0.4 of each atom's shortest bond and so grow with it, are Co ±1.53 μB. This order is the lowest that a search in r²SCAN found from nine collinear starts. In r²SCAN itself, the best order with opposed spins lies 41 meV per Co below parallel spins.", "This order strains the crystal by up to 2.3%, which is averaged out in the structure above.", "r²SCAN had relaxed the crystal to 12.29 Å³ per atom.", "Band gap (HSEsol): none, so it is a metal."]}, "run_times": {"this_calculation": ["r²SCAN single point, 2 runs (4 atoms, spin-polarised): 2 s (6×6×6 k-mesh) and 20 s (9×9×9 k-mesh, light settings) on 4 vCPUs (AMD EPYC).", "r²SCAN relaxation (4 atoms, 9×9×9 k-mesh, spin-polarised, 5 steps): 19 s on 4 vCPUs (Intel Xeon).", "r²SCAN relaxation, 2 runs (spin-polarised): 15 s (4 atoms, 16×16×16 k-mesh, 4 steps) and 16 s (8 atoms, 392 k-points, 6 steps) on 16 vCPUs (AMD EPYC).", "r²SCAN single point, 13 runs: from 3 s (4 atoms, 9×9×9 k-mesh, light settings) to 60 s (8 atoms, 864 k-points, spin-polarised) on 4 vCPUs, summing to 4.5 min.", "HSEsol single point, 6 runs (spin-polarised): from 42 s (4 atoms, 432 k-points) to 3.7 min (8 atoms, 216 k-points) on 16 vCPUs, summing to 11 min.", "HSEsol relaxation (8 atoms, 216 k-points, spin-polarised, 4 steps): 13 min on 16 vCPUs (AMD EPYC).", "Together these used 6.7 vCPU-hours."]}}